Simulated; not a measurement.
{"formula": "Sr6RhPd", "space_group": "Amm2", "property": "optical response and colour of a metal", "method": {"name": "r²SCAN+rVV10", "program": "dft", "known_error": "In our tests on 21 metals, its reflectance near 633 nm missed the measured one by 4 percentage points in the median, but by 19 to 28 in copper, TiN and AuAl₂, and in an earlier test by 38 in VN."}, "notes": ["The spectrum is that of independent particles, without local fields or spin–orbit coupling. The free electrons' damping isn't calculated, but taken as 0.1 eV. The transitions between bands are smeared by 0.1 eV, and their lifetimes, which would smooth peaks and dips, are left out.", "A reflectance is a flat surface's at normal incidence, and the colour is that of its mirror reflection in daylight. They and ε are means over polarisations. The film is free-standing and has that mean ε, and the sunlight is AM1.5G. The sphere is far smaller than the wavelength, and a value for a range is a mean over photon energy.", "Local fields would change ε most for light polarised perpendicular to its layers.", "The lowest plasmon is taken as the first energy at which ε₁ rises through zero with an ε₂ under 2, or under 5 if that zero is sharp. The strongest peak of energy loss can lie far higher."], "structure": {"cell": {"a": 10.215, "b": 4.262, "c": 13.826}, "sites": [["Sr", "2a", 0, 0, 0], ["Sr", "2b", 0.5, 0, 0.1754], ["Sr", "4c", 0.1727, 0, 0.7406], ["Sr", "4c", 0.316, 0, 0.4413], ["Rh", "2a", 0, 0, 0.3482], ["Pd", "2b", 0.5, 0, 0.8357]], "relaxed_in": "r²SCAN+rVV10", "starting_structure": "a calculated one from the Open Quantum Materials Database"}, "values": {"unscreened_plasma_energy_of_free_electrons_eV": 2.38, "least_unscreened_plasma_energy_over_polarisations_eV": 1.95, "polarisation_of_plasmon_and_onset": "along b", "lowest_plasmon_eV": 5.9, "interband_onset_eV": null, "reflectance_percent": {"450 nm": 49, "550 nm": 53, "633 nm": 54, "650 nm": 55}, "permittivity_at_633_nm": {"ε1": -4.7, "ε2": 9.9}, "interband_ε2": {"0.5 eV": 54, "0.75 eV": 37, "1 eV": 28, "1.25 eV": 19, "1.5 eV": 16, "2 eV": 9.6, "3 eV": 5.3, "5 eV": 2.0}, "plasmonic_quality_−ε1/ε2_at_633_nm": 0.48, "colour_CIELAB": {"L*": 78, "a*": -1, "b*": 4, "C*": 4}, "sunlight_absorbed_by_an_opaque_piece_percent": 43, "daylight_through_a_10_nm_film_percent": 43, "width_of_hyperbolic_range_eV": 0.0, "absorption_of_a_small_sphere_in_water_um2_per_um3": {"400 to 700 nm": 37, "700 to 1350 nm": 8.0}, "mean_interband_ε2_from_800_to_2500_nm": 29}, "ground_state": {"method": "r²SCAN+rVV10", "program": "dft", "energy_above_hull_meV_per_atom": 17, "magnetic_order": "none"}, "notes_on_the_results": {"notes": ["The free electrons' plasma energy is 2.38 eV (2.0 along a, 2.6 along b and 2.5 along c). The plasmon is given for light polarised along b, where the crystal conducts best. With the transitions between bands, the lowest plasmon lies at 5.90 eV, where that polarisation's ε₁ rises through zero and ε₂, with the free electrons' part, is 1.6. By axis, the lowest plasmons are: 6.14 eV (a zero at 0.24 eV is too damped) along a, 5.90 eV along b and 5.87 eV along c.", "Up to 8 eV, the mean ε₂ of the transitions between bands has a local peak of 1.7 at 7.1 eV. For light polarised along b, the ε₂ of the transitions between bands is already over 1 at 0.3 eV, the lowest energy that is looked at, so no onset is given. A clear window, in which it stays under 1 just above the plasmon, is looked for only where the plasmon lies under 5 eV.", "At 633 nm, by axis, ε is −7.1 + 11i along a, −2.0 + 9.7i along b and −5.2 + 8.8i along c. Depending on the polarisation, it reflects 61% along a, 46% along b and 56% along c, a contrast of 14 points by the unrounded values.", "Between 0.5 and 5 eV, a small sphere of it in water absorbs with its most prominent peak at 4.24 eV, where its cross-section for each volume is 112 μm² per μm³ and ε is −2.1 + 3.3i for the polarisation that absorbs most. The sphere's plasmon needs ε₁ near −3.5 and a small ε₂.", "From 7.62 eV to 8 eV, the highest that is looked at, ε₁ is negative for one polarisation and positive for another, and that is the widest of several such stretches. But to count as hyperbolic it has to be larger in size than ε₂ in both, and no such range is 0.05 eV wide. Within that stretch it comes nearest at 7.99 eV, where ε is 0.21 + 1.1i along a, −0.31 + 1.7i along b and 0.06 + 1.4i along c."]}, "run_times": {"this_property": ["r²SCAN+rVV10 single point with independent-particle optics (8 atoms, 240 k-points, 120-point k-mesh for the optics, 168 bands, k·p interpolation between the k-points): 2.9 min on 4 vCPUs (AMD EPYC)."]}}